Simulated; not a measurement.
{"formula": "CsPa2Cl8", "space_group": "P-1", "property": "magnetic ground state among collinear orders", "method": {"name": "r²SCAN+rVV10", "program": "dft", "known_error": "On compounds of Ce, Yb and the actinides in our tests, it told rightly whether a magnet has a net moment or is an antiferromagnet in 29 of 41, and gave moments to 30 of 43 that have no magnetic order. Its competing phases and elements may have used any of our builds. Put on one zero, their energies agreed within 0.13 meV per atom in nine of ten, but about one magnetic run in fifty ended in another state."}, "notes": ["The moments are spins alone, and a site's is that within a sphere whose radius is about 0.4 of its atom's shortest bond.", "The values with spin–orbit coupling rest on a further run, with no atom moved and the spins started along c. All the others leave it out.", "Few compounds of Pa have been made, so a missing competing phase is likelier than usual.", "A partly filled 5f shell has several states in r²SCAN, and a calculation can end in one that is up to 0.1 eV per atom above the lowest, with another gap and another ranking of the magnetic orders. An order of the 5f electrons can distort a crystal far more here than it really does: in our tests it strained a cubic one by 3.5%.", "The moments on protactinium are the spins alone, without the orbital moment, which opposes the spin and is usually as large or larger. The real moments on protactinium, and their order, may be quite different, or they may vanish.", "r²SCAN puts the filled 5f levels of protactinium too high and the empty ones too low, so the real gap may be much wider than r²SCAN's, as it was by 1.5 to 2 eV in our tests of three dioxides."], "caution": "Some of these results are doubtful; see the notes after them.", "values": {"magnetic_order": "ferromagnetic", "kind_of_order_is_decided_in_this_method": false, "net_moment_μB_per_formula_unit": 3.0, "magnetisation_T": 0.1, "site_moments_μB": {"Pa": 1.27}, "with_spin_orbit": {"sizes_of_spin_moments_μB": {"Pa": 1.18}, "net_spin_moment_μB_per_formula_unit": 2.83}, "without_it_on_the_same_k_points": {"sizes_of_spin_moments_μB": {"Pa": 1.27}, "net_spin_moment_μB_per_formula_unit": 3.0}, "list_of_orders": [{"order": "parallel spins", "energy_meV_per_magnetic_atom": 0}, {"order": "spins opposed in none of the Pa–Pa pairs at 4.29 Å, none at 4.44 Å, none at 4.54 Å and all at 7.17 Å", "energy_meV_per_magnetic_atom": 0.2}, {"order": "spins opposed in none of the Pa–Pa pairs at 4.29 Å, none at 4.44 Å, all at 4.54 Å and all at 7.17 Å", "energy_meV_per_magnetic_atom": 1.6}, {"order": "spins opposed in all of the Pa–Pa pairs at 4.29 Å, none at 4.44 Å, none at 4.54 Å and none at 7.17 Å", "energy_meV_per_magnetic_atom": 7.4}]}, "structure": {"cell": {"a": 6.614, "b": 6.638, "c": 8.693, "alpha": 110.13, "beta": 94.74, "gamma": 99.91}, "sites": [["Cs", "1a", 0, 0, 0], ["Pa", "2i", 0.3047, 0.2339, 0.5657], ["Cl", "2i", 0.0972, 0.8425, 0.5949], ["Cl", "2i", 0.1845, 0.4427, 0.845], ["Cl", "2i", 0.3396, 0.428, 0.325], ["Cl", "2i", 0.3919, 0.9155, 0.2847]], "relaxed_in": "r²SCAN+rVV10", "starting_structure": "a calculated one from the Alexandria database"}, "ground_state": {"method": "r²SCAN+rVV10", "program": "dft", "energy_above_hull_meV_per_atom": 25}, "notes_on_the_results": {"notes": ["By their coarse meshes of k-points, the list's energies can be several meV off.", "The crystal's relaxation began in space group C2/m with 11 atoms in the primitive cell, and didn't keep that symmetry.", "The magnetic order is undecided, since the lowest states are too close to rank with confidence. One of them has opposed spins and no net moment, and the values are for another.", "This is the lowest state found from 34 collinear starts. The list's distances and energies, per Pa, are from rougher runs with fewer k-points, on one structure close to the final one. In the rougher runs, an opposed order at +1.6 meV per Pa has a gap in r²SCAN+rVV10 that is 0.05 eV wider than parallel spins'. The list leaves out further states, from +8.3 up.", "The states in the list of orders may have different fillings of the f orbitals, and much of their differences in energy may not be a coupling of the spins.", "Parallel spins gain 570 meV per Pa by a distortion that changes the crystal's symmetry, to which an opposed order led. Much of that gain may come from another filling of the f orbitals, and not from the atoms' moves."]}}